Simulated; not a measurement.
{"formula": "Nb2Se3S", "space_group": "P-6m2", "property": "magnetic ground state among collinear orders", "method": {"name": "r²SCAN+rVV10", "program": "dft", "known_error": "On metals with no moment on V to Ni or in an f shell in our tests, it told rightly whether a magnet has a net moment or is an antiferromagnet in 4 of 7, gave moments to 7 of 18 that have no magnetic order, and made weak magnets' moments several times too large. Its competing phases and elements may have used any of our builds. Put on one zero, their energies agreed within 0.13 meV per atom in nine of ten, but about one magnetic run in fifty ended in another state."}, "notes": ["The moments are spins alone, and a site's is that within a sphere whose radius is about 0.4 of its atom's shortest bond.", "A label such as Nb1 counts that element's sites, in the structure's order.", "r²SCAN+rVV10 can give a metal moments that are too large, or that the real one lacks, and can choose the wrong order."], "caution": "Some of these results are doubtful; see the notes after them.", "values": {"magnetic_order": "ferromagnetic", "kind_of_order_is_decided_in_this_method": false, "net_moment_μB_per_formula_unit": 1.72, "magnetisation_T": 0.15, "site_moments_μB": {"Nb1": 0.44, "Nb2": 0.53, "Nb3": 0.54}, "spin_polarisation_at_fermi_level_percent": -56, "list_of_orders": [{"order": "parallel spins", "energy_meV_per_magnetic_atom": 0}, {"order": "spins opposed in none of the Nb1–Nb1 pairs at 3.44 Å, none of the Nb1–Nb3 pairs at 6.61 Å and all of the Nb2–Nb3 pairs at 6.82 Å", "energy_meV_per_magnetic_atom": 1.5}, {"order": "spins opposed in none of the Nb1–Nb1 pairs at 3.44 Å, all of the Nb1–Nb3 pairs at 6.61 Å and none of the Nb2–Nb3 pairs at 6.82 Å", "energy_meV_per_magnetic_atom": 1.6}]}, "structure": {"cell": {"a": 3.438, "c": 25.653}, "sites": [["Nb", "1a", 0, 0, 0], ["Nb", "1b", 0, 0, 0.5], ["Nb", "2h", "1/3", "2/3", 0.2456], ["Se", "2g", 0, 0, 0.1802], ["Se", "2g", 0, 0, 0.3111], ["Se", "2h", "1/3", "2/3", 0.4345], ["S", "2h", "1/3", "2/3", 0.0597]], "relaxed_in": "r²SCAN+rVV10", "starting_structure": "a calculated one from the Alexandria database"}, "ground_state": {"method": "r²SCAN+rVV10", "program": "dft", "energy_above_hull_meV_per_atom": 14}, "notes_on_the_results": {"notes": ["By their coarse meshes of k-points, the list's energies can be several meV off.", "The polarisation is averaged over about 0.1 eV, and is negative since it favours the minority spin.", "The crystal's relaxation began in space group P3m1 with 12 atoms in the primitive cell, and ended within 0.03 Å of the higher symmetry of space group P-6m2.", "Another structure of this formula, one from OQMD in space group P3m1, lies 7 meV per atom below the crystal.", "The magnetic order is undecided, since the lowest states are too close to rank with confidence. One of them has a net moment of 0.8 μB per formula unit, and the values are for another.", "This is the lowest state found from 16 collinear starts. The list's distances and energies, per Nb, are from rougher runs with fewer k-points, on the structure relaxed from parallel spins. With the two compared states relaxed and with the full k-points, the best other state lies 1.5 meV per Nb higher. The list leaves out further states, from +1.7 up.", "It isn't a half-metal: the minority spin has a gap of 0.13 eV, but the Fermi level lies 0.15 eV above it."]}}